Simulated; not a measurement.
{"material": "amorphous SiO₂/largely crystalline HfO₂ with an oxide layer of 75% Y and 25% Sc", "family": "dipole layers between amorphous silica and largely crystalline hafnia", "design": {"dopant": "Y", "codopant": "Sc", "share": 25}, "added_cations_1e14_per_cm2": {"Sc": 1.81, "Y": 5.44}, "method": "Learned potentials made this structure. NEP89 quenched the two films, and PET-MAD relaxed them, and then, with every mass set to 25 u, melted the middle of the stack at 5000 K, held it at 3200 K for 4.5 ps, cooled it to 1400 K in 9 ps and then to 100 K, and relaxed it. r²SCAN at 500 eV (PAW, Γ point, dipole correction) then relaxed it for up to 12 steps, towards 0.12 eV/Å. Atoms tagged 0 stayed where the potentials put them, and those tagged 2 moved as one body. The undoped stacks' and crystalline oxides' values were calculated beforehand in the DFT code, with the same PAW files. A threshold shift is the vacuum step of a blank, which is the same stack with a layer of HfO₂, less this stack's.", "check_against_measurements": "This method missed its check: for six elements, differences between mean shifts were 0.32 V off, where 0.25 was allowed and predicting no change gives 0.44. That supports a large change's direction, and not its size. The other quantities are unchecked. Measured with Sc alone, in other stacks: −0.05 V for a whole film of its oxide, with fixed charge taken out (Adachi et al., ECS Transactions 11(4), 157, 2007). Measured with Y alone, in other stacks: −0.14 V for 0.1 nm of its oxide, and −0.22 V for 0.7 nm (Zheng et al., IEEE Transactions on Electron Devices, 2022).", "limits": "There is no silicon channel, gate metal or fixed charge, and the layer was put at the interface by hand. The potentials have no explicit long-range electrostatics. PET-MAD's energies favour large dipoles more than r²SCAN's do, so it probably exaggerates differences between layers. The slab's free faces can set its gap. The melt's height is fixed by an assumed volume for each oxide, which the added thickness mostly repeats.", "note": "This is one small glass. Its step scatters from glass to glass by 0.6 to 1.2 V, depending on the layer, so only the mean of many is a prediction. A state's shares are as the DFT code divides it among the atoms, and another division would give other shares.", "zero_of_the_shifts": "The blank only adds HfO₂ to HfO₂, which should shift nothing, yet its vacuum step lies 0.26 ± 0.05 V from that of the stack with no layer, for an unknown cause. So the zero of these shifts is unsure by about that much, and those from the blank were mostly more negative than the measured ones.", "threshold_shift_of_all_cells_V": {"mean": -0.371, "standard_error": 0.071, "cells": 128, "mean_from_the_stack_with_no_layer": -0.106}, "r2SCAN": {"vacuum_step_hafnia_less_silica_eV": -1.393, "slab_gap_eV": 4.184, "highest_filled_state_shares": {"Si": 0.02, "O": 0.94, "Hf": 0.03, "Sc": 0.0, "Y": 0.01}, "lowest_empty_state_shares": {"Si": 0.0, "O": 0.39, "Hf": 0.61, "Sc": 0.0, "Y": 0.0}, "threshold_shift_V": 0.542, "largest_force_left_eV_per_angstrom": 1.037, "dopants": {"Sc": {"effective_coordination_number": 3.99, "oxygen_bond_angstrom": 2.045, "share_of_its_oxygens_on_Si": 0.33, "share_of_its_oxygens_on_Hf": 0.67}, "Y": {"effective_coordination_number": 5.04, "oxygen_bond_angstrom": 2.28, "share_of_its_oxygens_on_Si": 0.43, "share_of_its_oxygens_on_Hf": 0.61}}, "Si_O_Si_bridges": 43, "oxygens_on_one_Si": 10, "O_O_bonds": 0}, "structure_from_the_learned_potentials": {"cell_angstrom": [10.5, 10.5, 29.0], "elements": "Si O Si O O O O O O Si O O O O Si Si O Si O Si O O O O Si O Si Si O O Si O O Si Si Si O O O Si O Si O O O Si Si Si Si O O O O O O O O O O O Si Si O O Si O O Si O O O O O O O Hf Hf O O Hf O O O Hf O O Hf O Hf O O Hf O Hf O O Hf Hf O O Hf O O Hf O O O O Hf Hf Hf O O O O O Hf O Hf O O O O O O O O Hf Hf O O O Hf Hf Hf O O O O O O Hf Hf O Sc O O Y O O Y O Y O O O O Y Y O O Y Sc O", "tags": "00010100001101010001111001111001111101100101001000011001000111011110001111212111112121212121211111221211212122221112212222211211122122121222122211111111111111111111", "positions_angstrom": [[9.522, 5.212, 6.381], [1.116, 10.161, 7.591], [8.882, 2.516, 6.374], [2.277, 8.539, 11.151], [2.77, 6.05, 5.548], [8.221, 2.782, 12.588], [8.828, 3.955, 5.597], [6.67, 3.954, 8.947], [2.35, 8.626, 5.666], [1.227, 9.735, 6.001], [0.166, 8.623, 12.675], [8.312, 1.267, 16.054], [7.623, 1.512, 6.107], [4.648, 8.359, 9.945], [9.323, 7.994, 6.32], [3.37, 4.475, 9.141], [2.025, 3.406, 5.286], [4.542, 7.228, 8.831], [2.175, 1.933, 7.336], [2.879, 10.035, 11.2], [8.759, 1.246, 10.357], [0.506, 1.775, 9.203], [2.352, 0.178, 12.643], [5.944, 7.46, 8.012], [6.15, 8.318, 6.632], [4.493, 9.988, 11.682], [7.512, 6.648, 11.572], [9.486, 7.658, 9.439], [2.586, 0.339, 9.784], [8.635, 5.38, 7.748], [1.447, 2.0, 5.879], [6.725, 10.096, 10.285], [6.145, 2.29, 10.932], [5.684, 9.074, 10.953], [9.73, 2.396, 12.995], [9.91, 2.395, 10.194], [1.71, 0.561, 5.158], [4.229, 3.117, 9.394], [6.567, 8.011, 11.762], [3.375, 7.465, 6.116], [9.518, 6.581, 5.538], [6.681, 2.296, 12.465], [7.717, 8.217, 6.213], [4.326, 5.768, 9.45], [3.365, 7.484, 7.742], [2.111, 4.739, 6.262], [0.986, 7.664, 11.628], [8.258, 4.146, 8.723], [6.875, 0.624, 7.273], [3.033, 4.495, 7.557], [9.944, 7.774, 7.826], [5.908, 3.411, 13.408], [0.182, 2.53, 11.645], [5.924, 9.937, 6.725], [8.842, 2.826, 7.972], [9.232, 9.17, 10.001], [4.935, 7.755, 5.661], [0.576, 4.932, 6.76], [10.242, 9.147, 5.632], [0.294, 7.177, 10.247], [8.215, 10.368, 9.724], [5.767, 2.681, 9.404], [5.98, 1.523, 8.265], [8.195, 6.785, 10.026], [5.425, 4.972, 12.955], [9.216, 3.888, 10.037], [6.413, 5.423, 11.689], [1.67, 0.915, 8.489], [10.326, 1.927, 6.002], [8.086, 10.448, 8.118], [2.13, 4.457, 10.16], [1.27, 6.333, 12.532], [4.706, 8.708, 18.808], [10.185, 6.495, 17.983], [1.387, 4.782, 23.837], [0.817, 10.241, 13.961], [8.392, 6.227, 22.307], [8.359, 8.03, 15.073], [7.257, 9.634, 19.48], [10.287, 7.841, 19.466], [4.547, 3.429, 19.392], [1.358, 1.046, 20.251], [6.635, 2.392, 21.831], [10.34, 2.338, 19.693], [1.38, 2.339, 23.774], [8.391, 4.216, 16.552], [3.136, 3.635, 23.413], [1.364, 6.481, 20.166], [6.637, 3.642, 23.418], [1.717, 3.368, 19.282], [4.89, 10.033, 23.834], [3.121, 1.929, 19.64], [10.134, 7.634, 21.816], [3.169, 7.585, 19.591], [8.364, 1.529, 20.01], [9.619, 9.279, 18.348], [8.263, 0.216, 18.045], [4.986, 10.41, 17.361], [6.64, 10.361, 22.02], [8.393, 10.039, 23.832], [6.414, 2.414, 19.75], [3.14, 5.106, 22.022], [3.174, 6.003, 18.279], [6.565, 7.878, 19.626], [10.137, 10.361, 22.01], [0.817, 8.782, 15.285], [3.135, 2.384, 21.826], [6.85, 9.586, 16.861], [4.89, 0.976, 22.312], [10.14, 8.888, 23.4], [1.388, 0.973, 22.299], [10.129, 2.388, 21.82], [1.703, 8.645, 18.719], [4.914, 1.071, 20.254], [8.412, 6.815, 19.978], [8.388, 2.346, 23.783], [4.89, 6.224, 22.31], [9.665, 0.824, 13.537], [3.141, 8.887, 23.404], [6.65, 7.64, 21.825], [3.144, 7.633, 21.821], [3.142, 10.357, 22.013], [4.884, 4.785, 23.842], [10.44, 3.384, 14.016], [5.792, 8.998, 14.394], [1.39, 7.591, 23.769], [4.968, 6.48, 20.188], [1.248, 5.085, 18.348], [8.425, 5.312, 18.194], [8.4, 7.596, 23.782], [6.639, 5.112, 22.028], [3.618, 9.52, 16.12], [8.388, 0.98, 22.305], [1.389, 6.219, 22.303], [5.073, 5.102, 18.44], [4.883, 2.342, 23.787], [9.84, 4.199, 19.114], [4.895, 7.592, 23.78], [8.389, 4.79, 23.838], [10.139, 5.106, 22.018], [6.65, 6.62, 17.909], [6.645, 8.889, 23.41], [10.135, 3.636, 23.409], [1.391, 10.033, 23.824], [1.824, 9.89, 16.933], [3.187, 0.758, 18.043], [6.428, 1.513, 17.988], [10.278, 2.662, 16.113], [10.073, 1.429, 17.988], [3.865, 4.755, 12.533], [6.574, 2.875, 15.945], [1.277, 0.87, 15.54], [10.017, 7.067, 14.232], [6.957, 4.27, 19.165], [5.301, 4.39, 16.696], [5.218, 1.134, 15.71], [6.456, 0.894, 13.213], [6.375, 7.339, 15.606], [7.653, 10.138, 14.726], [5.709, 5.908, 14.204], [8.669, 6.528, 12.652], [4.42, 10.486, 14.095], [2.007, 4.539, 12.076], [1.028, 4.337, 16.624]]}, "structure_after_r2SCAN": {"cell_angstrom": [10.5, 10.5, 29.0], "elements": "Si O Si O O O O O O Si O O O O Si Si O Si O Si O O O O Si O Si Si O O Si O O Si Si Si O O O Si O Si O O O Si Si Si Si O O O O O O O O O O O Si Si O O Si O O Si O O O O O O O Hf Hf O O Hf O O O Hf O O Hf O Hf O O Hf O Hf O O Hf Hf O O Hf O O Hf O O O O Hf Hf Hf O O O O O Hf O Hf O O O O O O O O Hf Hf O O O Hf Hf Hf O O O O O O Hf Hf O Sc O O Y O O Y O Y O O O O Y Y O O Y Sc O", "tags": "00010100001101010001111001111001111101100101001000011001000111011110001111212111112121212121211111221211212122221112212222211211122122121222122211111111111111111111", "positions_angstrom": [[9.522, 5.212, 6.381], [1.116, 10.161, 7.591], [8.882, 2.516, 6.374], [2.356, 8.713, 11.189], [2.77, 6.05, 5.548], [8.199, 3.114, 12.416], [8.828, 3.955, 5.597], [6.67, 3.954, 8.947], [2.35, 8.626, 5.666], [1.227, 9.735, 6.001], [0.234, 8.884, 12.684], [8.317, 2.657, 15.687], [7.623, 1.512, 6.107], [4.678, 8.363, 9.948], [9.323, 7.994, 6.32], [3.313, 4.496, 9.149], [2.025, 3.406, 5.286], [4.542, 7.228, 8.831], [2.175, 1.933, 7.336], [2.955, 10.201, 11.182], [8.728, 1.335, 10.342], [0.496, 1.766, 9.178], [2.461, 0.485, 12.548], [5.944, 7.46, 8.012], [6.15, 8.318, 6.632], [4.566, 10.112, 11.637], [7.514, 6.78, 11.64], [9.587, 7.779, 9.476], [2.656, 0.419, 9.735], [8.635, 5.38, 7.748], [1.447, 2.0, 5.879], [6.795, 10.08, 10.274], [6.124, 2.303, 10.85], [5.696, 9.128, 10.935], [9.685, 2.712, 12.883], [9.921, 2.437, 10.144], [1.71, 0.561, 5.158], [4.186, 3.141, 9.37], [6.514, 8.103, 11.862], [3.375, 7.465, 6.116], [9.518, 6.581, 5.538], [6.716, 2.464, 12.334], [7.717, 8.217, 6.213], [4.286, 5.78, 9.448], [3.365, 7.484, 7.742], [2.111, 4.739, 6.262], [1.048, 7.882, 11.674], [8.258, 4.146, 8.723], [6.875, 0.624, 7.273], [3.033, 4.495, 7.557], [9.944, 7.774, 7.826], [5.846, 3.609, 13.137], [0.202, 2.574, 11.58], [5.924, 9.937, 6.725], [8.842, 2.826, 7.972], [9.376, 9.318, 9.972], [4.935, 7.755, 5.661], [0.576, 4.932, 6.76], [10.242, 9.147, 5.632], [0.407, 7.329, 10.275], [8.26, 10.43, 9.717], [5.722, 2.706, 9.348], [5.98, 1.523, 8.265], [8.318, 6.96, 10.172], [5.295, 5.092, 12.562], [9.263, 3.946, 9.997], [6.42, 5.558, 11.436], [1.67, 0.915, 8.489], [10.326, 1.927, 6.002], [8.086, 10.448, 8.118], [2.015, 4.501, 10.086], [1.311, 6.553, 12.563], [4.83, 10.272, 18.706], [10.199, 8.065, 17.52], [1.406, 6.293, 23.332], [0.826, 10.737, 13.8], [8.411, 7.738, 21.802], [8.577, 8.769, 15.02], [8.086, 10.871, 19.437], [10.257, 9.431, 18.993], [4.593, 4.967, 18.936], [1.394, 2.639, 19.766], [6.654, 3.902, 21.326], [10.407, 3.937, 19.225], [1.399, 3.85, 23.27], [8.344, 5.886, 15.929], [3.155, 5.145, 22.909], [1.345, 7.935, 19.637], [6.656, 5.152, 22.913], [1.759, 4.899, 18.568], [4.909, 11.544, 23.329], [3.159, 3.481, 19.139], [10.153, 9.145, 21.312], [3.212, 9.017, 19.183], [8.414, 3.087, 19.518], [9.956, 10.804, 17.529], [8.416, 1.663, 17.824], [4.926, 11.741, 17.13], [6.659, 11.872, 21.516], [8.412, 11.55, 23.327], [6.438, 3.964, 19.257], [3.159, 6.616, 21.517], [3.2, 7.507, 17.76], [6.686, 9.421, 19.106], [10.156, 11.871, 21.505], [1.054, 9.539, 15.264], [3.154, 3.895, 21.321], [6.933, 10.923, 17.015], [4.909, 2.487, 21.807], [10.159, 10.399, 22.895], [1.407, 2.484, 21.794], [10.148, 3.899, 21.315], [1.742, 10.2, 18.582], [4.938, 2.577, 19.741], [8.458, 8.178, 19.501], [8.407, 3.857, 23.278], [4.909, 7.735, 21.806], [9.552, 1.197, 13.499], [3.16, 10.398, 22.899], [6.669, 9.15, 21.32], [3.162, 9.144, 21.316], [3.161, 11.868, 21.508], [4.903, 6.296, 23.337], [10.43, 3.926, 13.629], [5.903, 9.474, 14.615], [1.408, 9.102, 23.265], [5.028, 7.919, 19.696], [1.236, 6.68, 17.734], [8.433, 6.89, 17.716], [8.419, 9.106, 23.277], [6.658, 6.623, 21.523], [3.626, 10.617, 16.078], [8.407, 2.491, 21.8], [1.408, 7.73, 21.798], [5.133, 6.616, 17.959], [4.902, 3.853, 23.283], [9.892, 5.712, 18.49], [4.914, 9.103, 23.275], [8.408, 6.3, 23.334], [10.158, 6.617, 21.513], [6.68, 8.059, 17.457], [6.664, 10.4, 22.905], [10.154, 5.146, 22.905], [1.41, 11.544, 23.32], [1.709, 11.127, 16.666], [3.184, 2.251, 17.592], [6.458, 2.939, 17.575], [10.122, 4.017, 15.755], [10.171, 2.905, 17.59], [3.758, 4.765, 12.16], [6.464, 3.91, 15.492], [1.209, 1.723, 15.084], [10.138, 7.468, 14.44], [7.042, 5.764, 18.687], [5.527, 5.799, 16.275], [5.275, 2.048, 15.323], [6.573, 1.081, 13.102], [6.702, 7.461, 14.866], [7.719, 10.741, 14.869], [5.493, 6.064, 13.784], [8.406, 6.726, 12.98], [4.524, 10.918, 14.016], [1.82, 4.692, 12.004], [0.776, 6.033, 15.926]]}, "run_times": ["melt and quench of 2 cells with the learned potential PET-MAD, 64 runs (164 atoms): 2,374 to 6,176 s each on 4 vCPUs (AMD EPYC, Intel Xeon).", "r²SCAN relaxation, 128 runs (164 atoms): 116 to 1,543 s each on 16 vCPUs (AMD EPYC, Intel Xeon).", "HSE06 single point, 4 runs (164 atoms): 417 to 856 s each on 16 vCPUs (AMD EPYC, Intel Xeon)."]}